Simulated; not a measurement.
{"formula": "Tl2HgBr2Cl2", "space_group": "C2/m", "property": "band gap", "method": {"name": "HSE06, without phonons or spin–orbit coupling, but for the values that name the coupling", "program": "dft", "known_error": "In our tests on 150 semiconductors to which it gave 1 to 4 eV, HSE06 missed the measured gap by 0.3 eV on average, and was up to about 1 eV too narrow in ionic ones."}, "notes": ["HSE06's band edges were sought on its k-mesh, at points where the ground state's bands lie at or near their edges, and where its own levels pointed to a narrower gap. So a place that symmetry doesn't fix is usually taken from those bands, and is only rough.", "The change that spin–orbit coupling makes to the gap is from HSE06 made self-consistent with it.", "In our tests on five halides of Tl or Pb, HSE06's gap with the coupling was 0.4 to 1.0 eV narrower than the measured one.", "Coordinates of k are in the reciprocal axes of the conventional cell."], "structure": {"cell": {"a": 15.531, "b": 4.215, "c": 7.638, "beta": 120.31}, "sites": [["Tl", "4i", 0.1473, 0, 0.6115], ["Hg", "2a", 0, 0, 0], ["Br", "4i", 0.4782, 0, 0.231], ["Cl", "4i", 0.19, 0, 0.2485]], "relaxed_in": "r²SCAN+rVV10", "starting_structure": "a calculated one from the Alexandria database"}, "values": {"band_gap_eV": 2.53, "gap_type": "indirect, but nearly direct", "valence_top_at": "zone-boundary point k = (1, 0, 0)", "conduction_bottom_at": "near k = (0, 0.33, 0)", "least_direct_gap_eV": 2.55, "least_direct_gap_at": "zone-boundary point k = (1, 0, 0)", "band_gap_with_spin_orbit_eV": 2.45, "least_direct_gap_with_spin_orbit_eV": 2.48}, "ground_state": {"method": "r²SCAN+rVV10", "program": "dft", "energy_above_hull_meV_per_atom": 39, "band_gap_eV": 1.96, "band_gap_with_spin_orbit_eV": 1.88, "magnetic_order": "none"}, "run_times": {"this_property": ["HSE06 single point with band energies, 2 runs (7 atoms): 12 s (30 k-points, bands at 2 k-points) and 18 s (48 k-points, bands at 4 k-points) on 16 vCPUs (Intel Xeon).", "HSE06+SOC single point with band energies (7 atoms, 30 k-points, bands at 2 k-points): 99 s on 16 vCPUs (Intel Xeon).", "Together these used 34 vCPU-minutes."]}}